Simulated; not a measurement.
{"formula": "SrCoN", "space_group": "P4_2/mmc", "property": "magnetic moments under pressure", "method": {"name": "r²SCAN, from cells of slightly less and more volume with the shape and atoms relaxed, at 0 K", "program": "dft", "known_error": "In our tests of r²SCAN on three strongly magnetic metals, the net moment's fall with pressure was within 12% of the measured one in two of them, but three times too small in YFe₂, and in 29 crystals whose d ln m/d ln V was 1 or more, another meta-GGA found no magnetic order in half, and typically differed by a factor of two in the rest."}, "notes": ["The remaining notes are on the crystal's structure and ground state.", "r²SCAN can give a metal moments that are too large, or that the real one lacks, and can choose the wrong order."], "caution": "Some of these results are doubtful; see the notes after them.", "structure": {"cell": {"a": 3.611, "c": 7.771}, "sites": [["Sr", "2e", 0, 0, 0.25], ["Co", "2b", 0.5, 0.5, 0], ["N", "2c", 0, 0.5, 0]], "relaxed_in": "r²SCAN", "starting_structure": "a calculated one, made by putting other elements into a structure from the Materials Project or the Crystallography Open Database and relaxing it with the learned potential PET-OMat"}, "values": {"log_moment_slope_with_log_volume": 0.68, "hydrostatic_bulk_modulus_GPa": 96.6}, "ground_state": {"method": "r²SCAN", "program": "dft", "energy_above_hull_meV_per_atom": 10, "magnetic_order": "antiferromagnetic"}, "notes_on_the_results": {"notes": ["With 2% less and more volume (steps of 0.02 in ln V), and the shape and atoms relaxed, in the same magnetic order, the pressure changes by +2.01 and −1.85 GPa, which is a bulk modulus of 96.6 GPa. Each 1% of volume changes a by 0.27% and c by 0.46%.", "The integral of the spin density's size, which is 0.62 μB per atom, changes by −1.37% when squeezed and by +1.33% when stretched, so d ln m/d ln V is 0.68.", "Its elastic constants didn't settle whether the structure is mechanically stable, and these results are for it with its symmetry kept.", "The remaining notes are on the crystal's structure and ground state.", "The crystal lies 10 meV per atom above another structure of this formula, one from our own calculations in space group P4/mmm.", "The ground state's bands, in r²SCAN, touch or overlap only slightly, and that functional can close a real gap."]}, "run_times": {"this_property": ["r²SCAN relaxation in a fixed cell, 5 runs (12 atoms, 490 k-points, spin-polarised, 1 step): 9 to 15 s each on 16 vCPUs (AMD EPYC), summing to 66 s."]}}